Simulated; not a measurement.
{"formula": "SrPdTeO6", "space_group": "P312", "property": "effective masses", "method": {"name": "r²SCAN without spin–orbit coupling or phonons, as the bare bands' conductivity masses, averaged over each edge's carriers at 300 K", "program": "The DFT code and BoltzTraP2 26.3.1"}, "notes": ["A carrier's mass is the harmonic mean over directions.", "The distance to the next band is the least at one k-point, among the states within 0.1 eV of the edge.", "Spin–orbit coupling on its heavy atoms can change the masses markedly.", "Coordinates of k are in the reciprocal axes of the conventional cell.", "The remaining notes are on the crystal's structure and ground state.", "In our tests on compounds of Rh, Ir, Pd, Pt or Au with oxygen or a halogen, the gap in r²SCAN was typically 30 to 50% narrower than HSE06's, which may itself be too wide."], "caution": "Some of these results are doubtful; see the notes after them.", "structure": {"cell": {"a": 5.193, "c": 5.425}, "sites": [["Sr", "1a", 0, 0, 0], ["Pd", "1d", "1/3", "2/3", 0.5], ["Te", "1f", "2/3", "1/3", 0.5], ["O", "6l", 0.3756, 0.0094, 0.7004]], "relaxed_in": "r²SCAN", "starting_structure": "a calculated one, made by putting other elements into a structure from the Materials Project or the Crystallography Open Database and relaxing it with the learned potential PET-OMat"}, "values": {"electron_mass_mₑ": 2.9, "electron_masses_by_direction_mₑ": {"in the ab plane": 2.2, "along c": 6.7}, "electron_density_of_states_mass_mₑ": 4.7, "effective_density_of_conduction_states_at_300_K_per_cm3": 2.5e+20, "conduction_bottom_at": "near k = (0.66, −0.33, 0.18)", "distance_to_the_next_conduction_band_eV": 0.39, "hole_mass_mₑ": 5.0, "hole_masses_by_direction_mₑ": {"in the ab plane": 5.6, "along c": 4.1}, "hole_density_of_states_mass_mₑ": 6.7, "effective_density_of_valence_states_at_300_K_per_cm3": 4.3e+20, "valence_top_at": "near k = (0.33, 0.33, 0.02)", "distance_to_the_next_valence_band_eV": 0.11}, "ground_state": {"method": "r²SCAN", "program": "dft", "energy_above_hull_meV_per_atom": 0, "magnetic_order": "none"}, "notes_on_the_results": {"on_the_method": {"known_error": "We have no test on bands as narrow as its holes', whose masses depend strongly on the functional, and whose real carriers often hop as small polarons."}}, "run_times": {"this_property": ["r²SCAN single point with band energies, 4 runs (9 atoms, 81 k-points): from 6 s (bands at 2 k-points) to 23 s (bands at 155 k-points) on 4 vCPUs, summing to 54 s.", "r²SCAN single point with band energies, 2 runs (9 atoms, 81 k-points, bands at 320 k-points): 12 to 13 s each on 16 vCPUs (AMD EPYC).", "BoltzTraP2, band interpolation and Boltzmann transport (9 atoms, 4 bands, 196 irreducible k-points): 6 s on 4 vCPUs (Intel Xeon).", "Together these used 11 vCPU-minutes."]}}